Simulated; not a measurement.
{"formula": "Ba5SeS4", "space_group": "Immm", "property": "lattice thermal conductivity", "of": {"temperature_K": 600}, "method": {"name": "the phonons' Boltzmann equation with three-phonon, four-phonon and isotope scattering, and wave-like tunnelling between branches, on forces from r²SCAN+rVV10", "program": "The DFT code, phono3py 4.13 and FourPhonon 1.3, with our own scripts for the force constants", "known_error": "In our test of r²SCAN near 300 K on 7 crystals with such strongly damped phonons, it was typically a factor of 1.4 from the measured value, and mostly too low."}, "notes": ["Se and S are ordered here on sites with like surroundings, over which a real sample may mix them at random. The conductivity is the ordered model's. Scattering by disorder is left out, so the disordered alloy's may be several times lower, above all where it mixes unlike masses.", "The conductivity is a mean over directions, for the perfect lattice as it is at 0 K, whether or not that survives to this temperature.", "The force constants were fitted to the forces in 128 randomly displaced supercells, with Born charges found by perturbation theory with r²SCAN.", "The strongest bonds set the cubic forces' share, which says little of a loosely held atom.", "The carriers' medians are weighted by the heat that each mode carries, and that of the free path needn't be the product of the other two. These medians follow whichever modes still carry the heat, so more scattering can raise them.", "Branches are counted from the lowest at each wavevector.", "The phonons' mesh has 990 wavevectors, and a listed mode's share of the heat is that of all its equivalent wavevectors together. The modes nearest Γ also stand for the longer waves that the mesh misses, so their shares, and those of the lowest frequencies, depend on the mesh.", "Tunnelling between branches is in the conductivity, and is left out of the shares of the heat and of the medians.", "An element's sites are numbered in the order in which the structure lists them.", "Wavevectors q are in the reciprocal axes of the conventional cell.", "The remaining notes are on the crystal's structure and ground state.", "The gap in r²SCAN+rVV10 is typically 20 to 30% too narrow, by our tests."], "caution": "Some of these results are doubtful; see the notes after them.", "values": {"conductivity_W_per_m_K": 2.6, "conductivity_by_axis_W_per_m_K": {"a": 2.8, "b": 2.7, "c": 2.3}, "isotopically_pure_conductivity_W_per_m_K": 2.6, "conductivity_in_100_nm_grains_W_per_m_K": 1.7, "conductivity_by_axis_within_one_100_nm_grain_W_per_m_K": {"a": 1.8, "b": 1.7, "c": 1.5}, "frequency_below_which_heat_is_carried_in_100_nm_grains_cm-1": {"50%": 51, "90%": 101}, "percent_of_heat_by_the_lowest_three_branches_in_100_nm_grains": 59, "lattice_thermal_diffusivity_mm2_per_s": 2.1, "isochoric_heat_capacity_MJ_per_m3_K": 1.23, "heat_carriers": {"median_free_path_nm": 34, "median_speed_km_per_s": 1.9, "median_lifetime_ps": 14, "percent_of_heat_capacity_that_carries_half_the_heat": 0.88}, "frequency_below_which_heat_is_carried_cm-1": {"50%": 35, "90%": 85}, "percent_of_heat_by_frequency_cm-1": {"0 to 20": 26, "20 to 40": 30, "40 to 60": 20, "60 to 80": 13, "80 to 100": 5, "100 to 120": 4, "over 120": 2}, "percent_of_heat_by_branch": {"1": 40, "2": 18, "3": 15, "4": 5, "5": 3, "6": 3, "7 to 30": 16}, "modes_that_carry_the_most_heat": [{"branch": 1, "at": "q = (1/15, 1/11, 1/3)", "equivalent_wavevectors": 8, "frequency_cm-1": 17, "speed_km_per_s": 2.0, "lifetime_ps": 190, "percent_of_heat": 4.4}, {"branch": 1, "at": "q = (1/15, 0, 0)", "equivalent_wavevectors": 2, "frequency_cm-1": 10, "speed_km_per_s": 2.0, "lifetime_ps": 380, "percent_of_heat": 3.0}, {"branch": 2, "at": "q = (1/15, 0, 1/3)", "equivalent_wavevectors": 4, "frequency_cm-1": 14, "speed_km_per_s": 1.9, "lifetime_ps": 220, "percent_of_heat": 2.8}, {"branch": 1, "at": "q = (1/15, 0, 1/3)", "equivalent_wavevectors": 4, "frequency_cm-1": 14, "speed_km_per_s": 1.9, "lifetime_ps": 220, "percent_of_heat": 2.8}, {"branch": 2, "at": "q = (0, 1/11, 0)", "equivalent_wavevectors": 2, "frequency_cm-1": 10, "speed_km_per_s": 2.0, "lifetime_ps": 360, "percent_of_heat": 2.7}, {"branch": 1, "at": "q = (0, 1/11, 0)", "equivalent_wavevectors": 2, "frequency_cm-1": 9, "speed_km_per_s": 2.0, "lifetime_ps": 350, "percent_of_heat": 2.6}, {"branch": 1, "at": "q = (0, 0, 1/3)", "equivalent_wavevectors": 2, "frequency_cm-1": 10, "speed_km_per_s": 2.0, "lifetime_ps": 290, "percent_of_heat": 2.3}, {"branch": 1, "at": "q = (1/15, 2/11, 1/3)", "equivalent_wavevectors": 8, "frequency_cm-1": 23, "speed_km_per_s": 1.9, "lifetime_ps": 110, "percent_of_heat": 2.1}], "heat_capacity_weighted_anharmonic_linewidth_percent_of_frequency": 5.8, "that_linewidth_without_four_phonon_scattering_percent": 3.7, "cubic_forces_at_classical_thermal_displacements_percent_of_harmonic": 27, "four_phonon_percent_of_heat_carrying_phonons_scattering": 13, "tunnelling_percent_of_conductivity": 10}, "structure": {"cell": {"a": 4.548, "b": 6.44, "c": 22.755}, "sites": [["Ba", "2a", 0, 0, 0], ["Ba", "4i", 0, 0, 0.1993], ["Ba", "4i", 0, 0, 0.3964], ["Se", "2d", 0.5, 0, 0.5], ["S", "4j", 0.5, 0, 0.1005], ["S", "4j", 0.5, 0, 0.2984]], "relaxed_in": "r²SCAN+rVV10", "starting_structure": "a calculated one from the Alexandria database"}, "ground_state": {"method": "r²SCAN+rVV10", "program": "dft", "energy_above_hull_meV_per_atom": 4, "magnetic_order": "none"}, "notes_on_the_results": {"notes": ["The conductivity would be 15% higher without four-phonon scattering, and unchanged in the relaxation-time approximation.", "Our own correction for the longest sound waves, which phono3py's mesh samples poorly, gives 11% of the conductivity.", "The grains' walls are taken to scatter every phonon. The conductivity in grains includes 0.26 W/(m K) of tunnelling, which was calculated again with the walls' scattering added to the modes' widths. The values by axis within one grain include tunnelling.", "Tunnelling isn't calculated again for the mean values without four-phonon scattering and with one isotope of each element, but is held at 0.26 W/(m K).", "By the fitted force constants, the lowest optical mode at Γ is 56 cm⁻¹, moving the atoms mostly along b, with 75% of its kinetic energy on Ba (43% on Ba2 and 30% on Ba1) and 18% on Se; and the lowest mode of the waves that double the cell, at the zone-boundary point q = (0, 0, 1), is 29 cm⁻¹, moving the atoms mostly along b, with 74% of its kinetic energy on Ba (37% on Ba3 and 30% on Ba1) and 17% on Se. Under 40 cm⁻¹ the fit can be off by tens of cm⁻¹, and can hide a weak instability. A mode can be low because its atoms are heavy, so these shares needn't show which atom is held most loosely.", "At 600 K its phonons are strongly damped. Heat then also shifts their frequencies, which is left out, and can change the value by a third or more.", "A separate calculation of its harmonic spectrum, by frozen waves, found no imaginary mode at its own wavevectors."]}, "run_times": {"this_property": ["Drawing of randomly displaced supercells: 1 s on 4 vCPUs (AMD EPYC).", "r²SCAN+rVV10 single point, 132 runs: from 6 s (30 atoms, 2×2×2 k-mesh) to 26 s (50 atoms, 2×2×2 k-mesh) on 16 vCPUs, summing to 26 min.", "r²SCAN DFPT permittivity and Born charges with their ground state (10 atoms, 48 k-points, further k-points of its own for the field's response): 20 s on 16 vCPUs (AMD EPYC).", "phono3py and FourPhonon, phonon Boltzmann transport with three-phonon scattering and randomly sampled four-phonon processes, after a fit of force constants to given forces (10 atoms, 990 three-phonon q-points): 4.3 min on 16 vCPUs (AMD EPYC).", "Together these used 8.2 vCPU-hours."]}}